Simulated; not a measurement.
{"formula": "NH4I3", "space_group": "Pnma", "property": "spin–orbit splittings at the band edges", "method": {"name": "r²SCAN with spin–orbit coupling", "program": "dft", "known_error": "In our tests on 11 semiconductors with no atom heavier than tellurium, r²SCAN's split-off energies were typically 5% under the measured ones (in Carrier and Wei, arXiv:cond-mat/0403409), while its gaps are usually too narrow, and its spin splittings have had only one test against measurement (Sakano et al., arXiv:1205.3005)."}, "notes": ["The bands, and so the gap, were made self-consistent with spin–orbit coupling, with no atom moved.", "The crystal has an inversion, which with time reversal keeps every level twofold, so no band's spins are split.", "Coordinates of k are in the reciprocal axes of the conventional cell.", "The remaining notes are on the crystal's structure and ground state.", "With spin–orbit coupling a gap in r²SCAN+rVV10 is usually too narrow, so it needn't be nearer the real one than the gap without."], "caution": "The crystal's structure or ground state is in some doubt; see the notes after the results.", "structure": {"cell": {"a": 10.712, "b": 6.556, "c": 9.499}, "sites": [["N", "4c", 0.1582, 0.25, 0.0189], ["H", "4c", 0.0693, 0.25, 0.0605], ["H", "4c", 0.2223, 0.25, 0.1], ["H", "8d", 0.1698, 0.1217, 0.9579], ["I", "4c", 0.1198, 0.25, 0.5473], ["I", "4c", 0.342, 0.25, 0.3376], ["I", "4c", 0.4172, 0.25, 0.7618]], "relaxed_in": "r²SCAN+rVV10", "starting_structure": "a calculated one from the Materials Project"}, "values": {"r²SCAN_gap_without_the_coupling_eV": 1.98, "r²SCAN_gap_with_the_coupling_eV": 1.79, "valence_top_at": "near k = (0.01, 0.45, 0.43)", "conduction_bottom_at": "near k = (0, 0, 0.42)", "valence_spin_splitting_meV": 0, "valence_spin_splitting_coefficient_α_eV_Å": 0, "conduction_spin_splitting_meV": 0, "conduction_spin_splitting_coefficient_α_eV_Å": 0}, "ground_state": {"method": "r²SCAN+rVV10", "program": "dft", "energy_above_hull_meV_per_atom": 0, "magnetic_order": "none"}, "notes_on_the_results": {"notes": ["Without the coupling, neither edge is a threefold level that lies clear of the other bands, so no split-off energy is given.", "The remaining notes are on the crystal's structure and ground state.", "In our tests on crystals of molecules, so narrow a gap in r²SCAN+rVV10 was typically 25 to 40% narrower than HSE06's, which may itself be too narrow."]}, "run_times": {"this_property": ["r²SCAN single point (32 atoms, 16 k-points): 35 s on 4 vCPUs (AMD EPYC).", "r²SCAN single point (32 atoms, 60 k-points): 7 s on 16 vCPUs (AMD EPYC).", "r²SCAN single point with band energies, 3 runs (32 atoms, 16 k-points): from 19 s (bands at 54 k-points) to 31 s (bands at 37 k-points) on 16 vCPUs, summing to 76 s.", "r²SCAN single point with band energies (32 atoms, 16 k-points, bands at 4 k-points): 14 s on 4 vCPUs (AMD EPYC).", "r²SCAN+SOC single point with band energies (32 atoms, 16 k-points, with a search for the band edges over many further k-points): 50 s on 16 vCPUs (AMD EPYC).", "Together these used 39 vCPU-minutes."]}}